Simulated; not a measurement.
{"film": "amorphous In–Ga oxide (In:Ga = 3:1)", "defect": "one added H", "method": "Plane-wave PAW DFT in VASP 6.6.1, with the potentials In_d, Ga_d_GW, Zn, O and H, at 450 eV, in a periodic amorphous cell of about 72 metal atoms, made self-consistent at the one k-point (¼, ¼, ¼). Each run begins with a rough one in PBEsol, which in a charged cell gives a BRMIX warning, as it starts from neutral atoms. Every run is a single point at a structure that r²SCAN relaxed in our DFT code, in a cell that a learned potential had quenched. A defect's structure is a minimum from a search about one site. It needn't be the lowest there, nor its charge the stable one. The cell has one defect for about 100 O, and a uniform background cancels any charge. Its O are matched to the perfect film's by the least movement, which also names any vacant site, and a distance from the defect is from the nearest of that site and its H. r²SCAN and LAK are meta-GGAs, and HSE06 is a screened hybrid. A shift is a core electron's binding energy, as XPS sees it, less its element's mean in the perfect cell. An initial-state shift has no hole, and is that of the depth of r²SCAN's 1s level, for the metals too. A shift with the hole comes from the cost in total energy of taking an electron from one atom's O 1s, In 3d, Ga 2p or Zn 2p shell and out of the cell, while the valence electrons relax, without spin, and the atoms and the other core electrons are held. That cost less the 1s level's depth is set against its mean over eight O, or two atoms of that metal, drawn at random from the perfect cell, and the difference is added to the initial-state shift. A defect's cell is aligned with the perfect one on the levels of the half of the atoms that lie furthest from the defect. The atoms described are any hydroxyl's O, the nearest metal to any H on metal and, where electrons are trapped, the nearby metal or pair of metals whose spheres gain most s electrons in r²SCAN. Beside an H, those must also match the metals that hold the electrons in our DFT code. If that leaves no O or no metal, the most changed one is added, which is that within 4 Å whose 1s level the defect moves most, up or down. In, Ga and Zn count as bonded to O within 2.65, 2.35 and 2.5 Å, and to H within 2.45, 2.2 and 2.25, and H to O within 1.3.", "film's_making": "The film is modelled by 8 cubic, periodic and stoichiometric cells of 180 atoms, with no surface and no hydrogen of their own. A learned potential cooled each from a melt, at 10 K/ps from 1,900 to 700 K, at no pressure. r²SCAN relaxed the cells to zero pressure, though a cube keeps a shear stress of about 1 GPa, and aged them: it put a vacancy (neutral, and +2) or a proton at each O, or a hydride beside each metal atom, relaxed, undid that and relaxed again, and kept any form that was over 0.04 eV lower with no O–O or metal–metal bond. A wider search can still find lower ones. A sputtered or ALD film isn't made so, and its structure may differ.", "known_errors": "An initial-state shift can have the wrong sign beside a defect: in our first 450 or so defects, r²SCAN's hole added 0.4 to 1.0 eV at a hydroxyl, and took 0.3 to 1.0 eV from a metal with trapped electrons, 0.2 ± 0.1 from a hydride's metal and 0.1 ± 0.2 from an O beside a vacancy. Beside a charged defect that was alone, with no free carriers, the shifts would be roughly 0.2 eV higher for each positive charge and lower for each negative one, which can be 100% of them, and that isn't added. The few drawn atoms leave the zero of the shifts with a hole unsure by about 0.04 eV, or 8% of a shift of 0.5 eV. In five defects' cells, a cutoff of 600 eV or four k-points moved r²SCAN's shifts by at most 0.01 eV, or 2% of their mean size. Between gases, such shifts were within about 5% of those of PySCF with all electrons, though each metal had only two or three gases. No larger cell was tried, and no second code has repeated a film.", "lab_check": "Against hydroxyls' measured O 1s shifts in eight crystalline hydroxides and oxyhydroxides, r²SCAN's were 14% (0.16 eV) off on average, mostly too small, which passes our bar of 25%. LAK's and HSE06's were 12% off. In amorphous InGaZnO₄, ZnGa₂O₄ and ZnAl₂O₄, seven separations of O 1s from a metal's line, less the same in that metal's own oxide, were 92% (0.23 eV) off in r²SCAN, which misses that bar, though the sources themselves scatter by 0.1 to 0.3 eV. The shifts of metal–metal bonds in GaSe and InSe had the right sign and were 33% too small, but are too few for a test. No shift at a vacancy or a hydride was checked.", "series": "XPS shifts: added H atoms in amorphous In–Ga oxide (In:Ga = 3:1)", "cell": {"name": "cell 2, site 144", "atoms_with_no_defect": "In54 Ga18 O108", "side_Å": 13.36, "film's_density_g/cm³": 6.51}, "charge": "−1", "hydrogen_is": "H on metal", "atoms_within_4_Å_of_the_defect_or_described_below,_by_their_numbers_in_this_cell,_xyz_in_Å": "H 180: 0.00 0.00 0.00; In 13: 0.87 1.56 -0.35; In 34: -1.12 -0.88 1.21; O 78: -0.16 -2.47 0.25; O 111: -1.21 2.24 -0.43; O 86: 0.20 0.00 2.60; O 144: 2.09 -1.04 -1.34; O 112: 0.58 1.23 -2.44; O 98: -0.91 -1.29 -2.48; O 93: 2.33 1.40 1.19; O 82: -2.89 0.16 0.71; Ga 65: 2.06 0.02 2.38; In 33: 0.72 -2.51 -1.88; In 7: -1.82 2.43 1.46; Ga 62: -0.70 0.33 -3.33; O 109: 2.68 -1.62 1.73; O 75: 0.91 3.70 -0.16; In 10: 1.36 -3.27 1.55; Ga 66: 3.17 0.17 -2.28; O 147: 2.96 1.91 -1.80; O 107: -2.36 -1.04 3.03", "about_this_form": ["This form came from a search for H on metal, which usually isn't the lowest at this charge: in r²SCAN a hydroxyl beside a metal–metal bond is often lower.", "The film doesn't go back once this defect is undone, so its changes include a lasting rearrangement."], "atoms": [{"line": "O 1s of atom 75", "is": "the most changed O within 4 Å", "neighbours_(and_how_many_O_each_metal_has)": "Ga at 1.78 Å (4 O), In at 2.15 Å (6 O), In at 2.15 Å (5 O)", "from_the_defect_Å": 3.81, "in_the_perfect_film": "Ga at 1.84 Å (4 O), In at 2.15 Å (5 O), In at 2.32 Å (6 O)", "moved_from_there_Å": 0.31, "initial-state_shift_in_r²SCAN_eV": -0.22, "of_which_the_change_from_the_perfect_film_eV": -0.64, "shift_with_the_hole_eV": {"r²SCAN": -0.06, "LAK": -0.07, "HSE06": -0.07}}, {"line": "In 3d of atom 13", "is": "the nearest metal to an H on metal", "neighbours": "O at 2.12, 2.14, 2.15, 2.19 and 2.56 Å; H at 1.82 Å; nearest metal In at 3.13 Å", "from_the_defect_Å": 1.82, "in_the_perfect_film": "O at 2.08, 2.08, 2.10, 2.28, 2.32 and 2.33 Å; nearest metal Ga at 3.01 Å", "moved_from_there_Å": 0.48, "initial-state_shift_in_r²SCAN_eV": 0.06, "of_which_the_change_from_the_perfect_film_eV": 0.0, "shift_with_the_hole_eV": {"r²SCAN": -0.13, "LAK": -0.15, "HSE06": -0.14}}], "other_atoms_within_4_Å": {"columns": "the atom (and its neighbours), its distance from the defect in Å, its initial-state shift in r²SCAN, and the change in that from the perfect film, in eV", "rows": ["In 34 (4 O and 1 H, was 5 O) 1.86 0.51 0.49", "O 78 (In4) 2.49 0.28 0.09", "O 111 (In3) 2.58 -0.57 -0.64", "O 86 (In2Ga) 2.61 -0.20 -0.06", "O 144 (In2Ga, was In3Ga) 2.69 0.00 -0.41", "O 112 (In2Ga) 2.80 -0.38 -0.02", "O 98 (In2Ga) 2.94 -0.05 0.12", "O 93 (InGa2) 2.96 -0.11 -0.15", "O 82 (In4, was In3) 2.98 0.43 0.64", "Ga 65 (4 O) 3.14 -0.33 -0.12", "In 33 (5 O, was 6 O) 3.22 0.38 0.11", "In 7 (5 O, was 4 O) 3.37 0.32 -0.22", "Ga 62 (4 O) 3.42 -0.20 0.05", "O 109 (In3Ga) 3.58 0.18 -0.45", "In 10 (6 O) 3.87 -0.44 -0.24", "Ga 66 (4 O) 3.91 -0.20 -0.25", "O 147 (In3Ga) 3.95 0.05 -0.26", "O 107 (In3Ga) 3.98 0.27 0.07"]}, "initial-state_shifts_in_r²SCAN_of_the_cell's_108_O": {"mean_change_from_the_perfect_film_of_the_12_within_4_Å_eV": -0.14, "greatest_eV": {"here": 0.97, "at_the_same_sites_in_the_perfect_film": 0.83}, "number_over_+0.8_eV": {"here": 2, "at_the_same_sites_in_the_perfect_film": 1}}, "rough_addition_to_the_shifts_beside_the_defect_if_it_were_alone,_with_no_background_or_free_carriers,_as_a_point_charge_in_the_film's_calculated_static_permittivity_eV": -0.17, "mean_seconds_for_one_hole_on_16_vCPUs,_with_the_last_two_starting_from_r²SCAN's_orbitals": {"the start in PBEsol": 357, "r²SCAN": 658, "LAK": 886, "HSE06": 2350}, "run_times": ["r²SCAN ground state, with core levels and field gradients, in VASP, 2 runs (180 to 181 atoms): 572 to 739 s each on 16 vCPUs (AMD EPYC, Intel Xeon).", "single points with a core hole in r²SCAN, then LAK, then HSE06, in VASP, 2 runs (181 atoms): 3,762 to 4,745 s each on 16 vCPUs (AMD EPYC, Intel Xeon).", "LAK ground state, with core levels and field gradients, in VASP (181 atoms): 1,063 s on 16 vCPUs (AMD EPYC).", "HSE06 ground state, with core levels and field gradients, in VASP (181 atoms): 3,051 s on 16 vCPUs (Intel Xeon)."]}